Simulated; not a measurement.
{"formula": "Ca5YbO6", "space_group": "C2/m", "property": "orbital make-up of the electronic states", "method": {"name": "r²SCAN, with Löwdin's projections of the states", "program": "our DFT code", "known_error": "In our tests on 61 crystals, our DFT code and VASP agreed within 0.05 eV on a centre and 1 point on a share nine times in ten, but another choice of orbitals often changes a share by 10 to 60% of itself, and typically moves a centre by 0.1 eV, or by 0.3 for an early metal's d and 0.7 for a metal's p."}, "notes": ["Our DFT code projects the states on free atoms' orbitals, made orthogonal by Löwdin's method, and our own script averages over energy, so counts and shares are approximate.", "A shell's centre is the mean energy of the middle 80% of its filled states, over all its element's atoms, and its marks are the means around their 10% and 90% points. Its count includes its share of the bonds, so a formally empty shell has one too.", "What a shell has below the lowest energy that is counted, as in the 2s bands of N, O and F, is left out, so its count can be short.", "Energies are from the Fermi level, and states are counted down to −12 eV. A shell may have gaps between its marks, so its centre is a mean and needn't be a level. Weight in a distant band can pull a mark far out, and the centre too.", "Densities of states are of both spins, and are converged to about 5%, except beside narrow peaks and in dips. Those at the Fermi level are averaged over about 0.1 eV, so beside a steep edge they take in its tail.", "Most metals' empty p shells aren't projected on, so their neighbours' counts and shares take in part of that weight.", "The empty d shell of Ca is projected on for the shares, and not for the counts.", "The d shells of Ca and Yb are wide enough to take in part of the neighbours' states, so their weight in the filled states and at the Fermi level can be too high.", "These states are calculated without spin–orbit coupling, which would split Yb 4f.", "The remaining notes are on the crystal's structure and ground state.", "r²SCAN binds trivalent Yb too weakly, by about 0.6 eV for each Yb atom beyond its usual error, and divalent YbCl₂ by 0.4, in our tests against measurement."], "caution": "The crystal's structure or ground state is in some doubt; see the notes after the results.", "structure": {"cell": {"a": 5.873, "b": 10.171, "c": 5.872, "beta": 109.48}, "sites": [["Ca", "2a", 0, 0, 0], ["Ca", "4g", 0, 0.3332, 0], ["Ca", "4h", 0, 0.1666, 0.5], ["Yb", "2d", 0, 0.5, 0.5], ["O", "4i", 0.2521, 0, 0.7483], ["O", "8j", 0.2483, 0.3346, 0.749]], "relaxed_in": "r²SCAN", "starting_structure": "a calculated one from the Open Quantum Materials Database"}, "values": {"filled_shells": {"Yb 5d": {"electrons_per_atom": 1.0, "centre_eV": -5.64, "lower_mark_eV": -6.4, "upper_mark_eV": -4.9}, "Yb 4f": {"electrons_per_atom": 13.8, "centre_eV": -0.08, "lower_mark_eV": -0.1, "upper_mark_eV": 0.0}, "O 2p": {"electrons_per_atom": 5.3, "centre_eV": -5.28, "lower_mark_eV": -6.2, "upper_mark_eV": -4.7}}, "states_at_the_fermi_level_per_eV_per_atom": null, "mean_states_per_eV_per_atom_in_ranges_from_the_fermi_level": {"−1.5 to 0 eV": 0.78, "−0.3 to 0 eV": 3.89, "0 to 0.3 eV": 0.044, "0 to 1.5 eV": 0.14}, "shares_at_the_fermi_level_percent": {"Yb 4f": 97, "Ca 3d": 2, "O 2p": 1}, "states_at_the_fermi_level_per_eV_per_atom_of_its_element": null}, "ground_state": {"method": "r²SCAN", "program": "our DFT code", "energy_above_hull_meV_per_atom": 6, "magnetic_order": "none"}, "notes_on_the_results": {"notes": ["No value is given for the states at the Fermi level, since the states vary too steeply with energy there for an average to describe them.", "Within 1.5 eV of the Fermi level the density of states, per eV and atom and averaged over about 0.1 eV, is highest (5.15) at −0.10 eV. It stays above half of that from −0.18 to +0.03 eV. Unaveraged, it is under 0.002, as in a gap or a very light band, from about −4.25 to −0.20 eV.", "The remaining notes are on the crystal's structure and ground state.", "r²SCAN puts ytterbium's filled 4f states too high, which often closes a gap. In that functional the crystal's electrons nearly fill whole bands, so the real one may well be a semiconductor."]}, "run_times": {"this_property": ["Our DFT code, r²SCAN single point with density of states, 2 runs (12 atoms, 7×7×7 k-mesh, 2,352-point k-mesh for the density of states): 62 to 71 s each on 16 vCPUs (Intel Xeon).", "Of these, the runs added for the analysis of the shells (methods run: r²SCAN) used 17 vCPU-minutes.", "Of these, the runs added for the analysis of the Fermi level (methods run: r²SCAN) used 19 vCPU-minutes.", "A calculation may also rest on runs that weren't added for it."]}}